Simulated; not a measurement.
{"material": "amorphous As₂₇Te₂₉S₂₇Se₁₇", "nominal_atomic_percent": {"As": 27.0, "S": 27.0, "Se": 17.0, "Te": 29.0}, "how_its_cells_were_made": "A learned potential (a NEP) cooled 6 melts of about 100 atoms (starting temperature 1200 K) at 0.7 K/ps, under 0.3 GPa, and another, PET-MAD, annealed them. VASP, in r²SCAN+rVV10 without spin, then relaxed each glass's atoms and volume at 0 K. The melts were cooled under a load, which was chosen to bring six trial glasses near their measured densities. So fast a quench leaves more disorder than a real glass has, and the composition may really crystallise or unmix.", "cell": "Number 3 of 6. One cell's values scatter about the glass's.", "atoms_in_the_cell": {"As": 26, "S": 26, "Se": 17, "Te": 28}, "structure": {"method": "A learned potential's quench, last relaxed in r²SCAN+rVV10 by our DFT code.", "cubic_cell_side_angstrom": 14.327, "positions_angstrom": {"As": [[12.79, 3.25, 1.59], [4.01, 1.2, 2.43], [8.08, 0.54, 6.88], [9.39, 3.98, 6.02], [3.73, 4.18, 9.66], [6.59, 4.77, 7.63], [10.71, 4.58, 10.07], [13.52, 3.3, 9.26], [4.96, 3.41, 5.11], [0.62, 5.7, 6.48], [7.99, 4.43, 0.45], [6.7, 12.04, 11.33], [2.89, 5.36, 12.84], [11.05, 13.04, 6.84], [9.05, 7.01, 8.14], [6.19, 5.69, 11.82], [6.81, 8.89, 13.01], [10.09, 9.19, 12.93], [1.96, 14.29, 0.03], [11.07, 9.85, 8.72], [12.4, 10.7, 0.98], [5.93, 10.54, 1.84], [12.74, 0.21, 0.27], [9.37, 1.5, 13.1], [4.28, 14.3, 11.68], [6.24, 13.08, 4.27]], "S": [[10.1, 11.59, 9.88], [13.71, 12.53, 0.86], [3.99, 11.51, 1.15], [8.86, 12.8, 6.28], [7.54, 5.2, 5.57], [11.79, 4.14, 8.06], [8.32, 10.5, 13.56], [4.78, 3.32, 2.82], [5.98, 0.15, 6.08], [6.1, 13.63, 12.87], [3.61, 1.56, 0.19], [8.89, 9.29, 8.28], [9.24, 5.15, 12.99], [2.65, 13.0, 12.61], [6.85, 6.79, 8.68], [4.02, 12.61, 4.35], [0.94, 4.25, 8.21], [2.19, 3.77, 11.36], [8.4, 3.65, 8.28], [11.76, 10.68, 13.11], [10.24, 6.8, 10.05], [13.55, 1.18, 2.16], [5.85, 8.58, 0.71], [4.16, 6.68, 11.5], [5.41, 10.24, 11.85], [10.26, 8.06, 0.6]], "Se": [[2.87, 2.66, 6.01], [10.6, 7.4, 4.97], [9.22, 13.57, 13.89], [5.83, 5.38, 14.19], [6.16, 0.09, 2.27], [12.93, 4.79, 11.15], [8.99, 1.8, 5.04], [4.44, 5.9, 4.93], [13.72, 7.51, 7.51], [10.37, 2.83, 1.74], [4.89, 12.81, 9.87], [11.73, 10.77, 6.59], [7.26, 2.32, 13.9], [5.19, 9.16, 3.72], [0.97, 7.04, 12.91], [0.19, 1.06, 13.13], [5.74, 3.5, 10.79]], "Te": [[12.69, 8.69, 3.99], [11.23, 6.06, 14.0], [1.24, 13.73, 9.42], [2.25, 9.89, 1.59], [14.21, 11.42, 10.01], [8.42, 0.8, 10.76], [13.62, 1.28, 5.95], [1.95, 9.37, 12.81], [11.75, 13.09, 10.84], [1.38, 3.79, 3.24], [8.47, 8.25, 3.81], [10.0, 13.95, 2.04], [13.93, 7.48, 1.82], [12.15, 13.72, 4.54], [10.26, 11.25, 2.48], [1.18, 13.72, 6.7], [1.95, 9.75, 5.73], [2.07, 9.52, 9.8], [3.94, 11.58, 6.53], [3.13, 6.54, 6.97], [0.83, 11.24, 3.73], [0.16, 7.37, 9.95], [6.8, 9.72, 5.58], [10.85, 1.04, 9.51], [10.09, 4.94, 3.3], [3.85, 1.89, 8.32], [1.95, 6.48, 2.91], [12.96, 4.37, 3.96]]}}, "density": {"method": "The volume that VASP's r²SCAN+rVV10 gave after the learned potential's quench.", "known_error": "It was about 4% under the measured density in 32 chalcogenide glasses and films.", "g_per_cm3": 4.35}, "thermal_conductivity": {"method": "Calculated by the harmonic theory of Allen and Feldman, in r²SCAN+rVV10 without spin, by our plane-wave PAW DFT code. That relaxed the cell's atoms again at its volume, to 0.003 eV/Å, and found its force constants by perturbation theory, at 300 eV and Γ. They were interpolated to 4×4×4 wavevectors. The long-ranged forces of the Born charges are left out in this cell, and the levels there are smeared by 0.05 eV. A mode's diffusivity sums its couplings to the others by the heat flux, and we gave that sum's delta function a Gaussian's standard deviation of 0.41 meV, which is four spacings of the lower half of the modes. The modes have Bose–Einstein statistics, and the structure is frozen at every temperature. Anharmonicity, the long free paths of sound waves, any electrons' heat and a film's interfaces are left out.", "known_error": "It usually reads low, and it failed its check on changes. For about 35 chalcogenide glasses and films at room temperature, it gave a median of about 0.75 of the measured value, and 0.6 to 1.15 for eight in ten. Most bulk selenides read about 0.7, as did Ge₂Sb₂Te₅, the best-measured film, while one laboratory's films and two Te-rich glasses mostly read high. It followed the changes among bulk Ge–Ga–Se glasses, but among like tellurides it did worse than assuming none. Other temperatures are unchecked, and many such glasses soften or crystallise below 600 K.", "at_300_k_w_per_m_k": 0.126, "along_x_y_and_z_at_300_k_w_per_m_k": [0.131, 0.136, 0.112], "by_temperature_w_per_m_k": {"100 K": 0.116, "150 K": 0.122, "200 K": 0.124, "250 K": 0.125, "300 K": 0.126, "400 K": 0.127, "500 K": 0.127, "600 K": 0.127}, "notes_on_the_results": {"cautions": ["Its response to a field was very uneven, or off by over 10% by the program's estimate, so it was run again without the field."]}}, "run_times": ["r²SCAN+rVV10 relaxation, perturbation theory with a field and Allen–Feldman sums in our DFT code (97 atoms): 945 s on 16 vCPUs (AMD EPYC).", "r²SCAN+rVV10 relaxation, perturbation theory and Allen–Feldman sums in our DFT code (97 atoms): 850 s on 16 vCPUs (AMD EPYC)."]}